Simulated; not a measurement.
{"material": "amorphous SiO₂/largely crystalline HfO₂ with an oxide layer of 75% Zr and 25% Pb", "family": "dipole layers between amorphous silica and largely crystalline hafnia", "design": {"dopant": "Zr", "codopant": "Pb", "share": 25}, "added_cations_1e14_per_cm2": {"Pb": 1.81, "Zr": 5.44}, "method": "Learned potentials made this structure. NEP89 quenched the two films, and PET-MAD relaxed them, and then, with every mass set to 25 u, melted the middle of the stack at 5000 K, held it at 3200 K for 4.5 ps, cooled it to 1400 K in 9 ps and then to 100 K, and relaxed it. r²SCAN at 500 eV (PAW, Γ point, dipole correction) then relaxed it for up to 12 steps, towards 0.12 eV/Å. Atoms tagged 0 stayed where the potentials put them, and those tagged 2 moved as one body. The undoped stacks' and crystalline oxides' values were calculated beforehand in the DFT code, with the same PAW files. A threshold shift is the vacuum step of a blank, which is the same stack with a layer of HfO₂, less this stack's.", "check_against_measurements": "This method missed its check: for six elements, differences between mean shifts were 0.32 V off, where 0.25 was allowed and predicting no change gives 0.44. That supports a large change's direction, and not its size. The other quantities are unchecked. No measured shift was compared for Pb. No measured shift was compared for Zr.", "limits": "There is no silicon channel, gate metal or fixed charge, and the layer was put at the interface by hand. The potentials have no explicit long-range electrostatics. PET-MAD's energies favour large dipoles more than r²SCAN's do, so it probably exaggerates differences between layers. The slab's free faces can set its gap. The melt's height is fixed by an assumed volume for each oxide, which the added thickness mostly repeats.", "note": "This is one small glass. Its step scatters from glass to glass by 0.6 to 1.2 V, depending on the layer, so only the mean of many is a prediction. A state's shares are as the DFT code divides it among the atoms, and another division would give other shares.", "zero_of_the_shifts": "The blank only adds HfO₂ to HfO₂, which should shift nothing, yet its vacuum step lies 0.26 ± 0.05 V from that of the stack with no layer, for an unknown cause. So the zero of these shifts is unsure by about that much, and those from the blank were mostly more negative than the measured ones. This layer's mean shift is negative from the blank and positive from the stack with no layer, so the calculation doesn't show which way it moves a threshold.", "threshold_shift_of_all_cells_V": {"mean": -0.246, "standard_error": 0.059, "cells": 128, "mean_from_the_stack_with_no_layer": 0.019}, "r2SCAN": {"vacuum_step_hafnia_less_silica_eV": -2.145, "slab_gap_eV": 3.68, "highest_filled_state_shares": {"O": 0.86, "Si": 0.01, "Hf": 0.01, "Zr": 0.01, "Pb": 0.1}, "lowest_empty_state_shares": {"O": 0.39, "Si": 0.0, "Hf": 0.61, "Zr": 0.0, "Pb": 0.0}, "threshold_shift_V": 0.727, "largest_force_left_eV_per_angstrom": 0.282, "dopants": {"Pb": {"effective_coordination_number": 4.4, "oxygen_bond_angstrom": 2.486, "share_of_its_oxygens_on_Si": 0.6, "share_of_its_oxygens_on_Hf": 0.7}, "Zr": {"effective_coordination_number": 5.43, "oxygen_bond_angstrom": 2.108, "share_of_its_oxygens_on_Si": 0.38, "share_of_its_oxygens_on_Hf": 0.65}}, "Si_O_Si_bridges": 38, "oxygens_on_one_Si": 20, "O_O_bonds": 0}, "structure_from_the_learned_potentials": {"cell_angstrom": [10.5, 10.5, 29.0], "elements": "O O O O O O Si O O O O O Si Si O O Si O O Si O O Si Si O O O Si O Si Si O O O O O Si O O O Si O O Si Si Si O Si Si Si Si Si O O Si Si O O O O O Si O O Si O O O O O O O Hf O Hf Hf O Hf Hf Hf O Hf O O O O O O O Hf Hf O Hf Hf O O O O Hf O O O Hf O O O O Hf O O O O O Hf O O O Hf Hf Hf O Hf O O O Hf Hf O O O O O O O O O O Hf Hf O O O Hf O O Zr O Zr O O Zr O Zr Pb O Zr O Pb O Zr O O O O O O", "tags": "1101110100001111010000111111010101100110101000101111100111111001100000012111212122221221212121112122112121121112211121111222212211221222212111221111111111111111111111", "positions_angstrom": [[9.121, 5.557, 10.431], [2.214, 10.111, 12.948], [5.738, 10.232, 6.126], [10.21, 0.789, 18.436], [0.842, 5.742, 11.696], [3.556, 0.813, 10.973], [6.43, 6.566, 7.355], [10.001, 7.996, 11.367], [1.25, 0.537, 7.239], [0.655, 1.933, 5.119], [3.642, 8.702, 6.565], [6.142, 5.999, 8.876], [7.608, 4.47, 14.169], [5.252, 7.1, 9.813], [10.05, 1.352, 8.908], [6.406, 8.903, 16.714], [0.728, 7.141, 7.756], [4.959, 2.46, 9.464], [9.621, 7.134, 5.209], [8.644, 1.46, 8.094], [10.139, 5.967, 7.513], [3.02, 0.403, 5.446], [1.434, 6.124, 13.148], [9.947, 1.682, 11.972], [7.813, 9.046, 12.172], [6.615, 1.018, 10.763], [9.709, 0.204, 11.282], [8.755, 0.35, 19.02], [0.461, 9.756, 5.014], [4.246, 7.017, 12.614], [0.999, 1.764, 8.276], [4.705, 6.37, 11.199], [2.16, 6.698, 7.103], [0.762, 7.077, 9.383], [6.981, 3.746, 10.848], [4.944, 6.432, 6.64], [1.363, 0.512, 5.623], [7.599, 2.482, 8.768], [9.518, 2.972, 11.044], [7.773, 0.113, 7.868], [3.764, 1.336, 9.369], [8.379, 9.39, 5.697], [9.042, 1.782, 13.295], [7.14, 9.61, 6.754], [4.124, 10.233, 6.504], [3.674, 7.267, 7.275], [0.326, 6.726, 14.152], [10.28, 2.947, 6.104], [10.388, 6.589, 10.677], [9.387, 9.314, 12.061], [2.528, 1.066, 12.352], [6.541, 2.408, 9.973], [0.122, 6.059, 18.948], [0.056, 8.493, 7.16], [9.87, 8.713, 5.707], [9.736, 9.728, 15.11], [3.37, 1.88, 13.525], [1.11, 1.819, 12.072], [2.614, 7.281, 12.775], [7.338, 0.955, 18.479], [8.463, 4.691, 12.802], [9.252, 5.818, 6.157], [8.962, 2.128, 6.642], [5.82, 8.497, 10.324], [8.535, 4.248, 11.249], [9.746, 4.379, 5.513], [3.961, 7.389, 8.87], [6.796, 8.162, 7.418], [7.65, 5.815, 6.562], [4.055, 0.388, 7.997], [0.745, 3.134, 7.419], [2.292, 2.005, 9.184], [5.295, 6.607, 22.456], [8.726, 6.835, 20.328], [3.083, 9.063, 14.338], [7.402, 1.594, 14.65], [5.295, 2.723, 23.929], [6.997, 8.095, 19.9], [3.545, 4.019, 23.559], [3.509, 5.66, 15.47], [1.795, 2.724, 23.932], [7.046, 9.27, 23.557], [0.045, 0.24, 22.171], [7.045, 2.77, 21.975], [8.837, 3.864, 20.203], [5.298, 7.976, 23.927], [5.295, 10.416, 23.981], [3.931, 10.216, 15.642], [3.543, 2.769, 21.974], [3.44, 2.53, 19.689], [3.545, 9.27, 23.557], [5.46, 9.332, 19.488], [7.043, 4.02, 23.559], [8.794, 5.261, 18.681], [3.373, 9.608, 18.052], [3.816, 3.777, 15.866], [3.545, 0.242, 22.168], [0.437, 8.379, 17.843], [8.793, 6.606, 22.457], [0.049, 8.02, 21.971], [8.721, 9.293, 19.459], [8.808, 1.358, 20.356], [0.046, 9.267, 23.558], [1.684, 5.529, 16.772], [3.546, 5.492, 22.17], [9.152, 6.062, 16.762], [5.308, 1.909, 20.349], [1.795, 6.606, 22.455], [2.229, 4.955, 13.916], [1.91, 6.897, 20.356], [9.896, 3.562, 17.997], [8.796, 7.975, 23.928], [8.795, 10.416, 23.986], [7.115, 2.646, 19.834], [7.194, 6.791, 18.303], [6.769, 4.229, 18.688], [0.046, 2.767, 21.977], [0.036, 2.671, 19.74], [0.105, 7.924, 19.807], [2.087, 5.538, 18.756], [1.776, 1.486, 20.272], [5.296, 1.356, 22.457], [3.546, 8.019, 21.972], [1.795, 5.165, 23.982], [5.295, 5.166, 23.984], [5.316, 5.727, 18.463], [1.795, 1.356, 22.459], [8.796, 2.725, 23.932], [3.985, 1.647, 17.993], [5.441, 6.775, 20.299], [8.792, 5.165, 23.985], [7.044, 5.492, 22.169], [3.919, 4.386, 18.953], [7.049, 8.02, 21.972], [1.795, 7.974, 23.926], [7.048, 0.244, 22.169], [1.796, 10.415, 23.985], [3.455, 8.465, 19.765], [0.044, 4.02, 23.561], [0.791, 9.521, 15.696], [1.614, 9.346, 19.816], [7.266, 5.96, 14.662], [8.797, 1.357, 22.46], [0.043, 5.492, 22.171], [1.653, 3.841, 19.69], [1.481, 10.228, 17.674], [6.28, 0.498, 13.506], [6.134, 9.909, 11.842], [4.646, 5.944, 13.749], [5.828, 1.4, 16.102], [0.376, 7.174, 16.111], [9.976, 9.54, 13.541], [3.684, 1.852, 15.812], [4.56, 3.737, 12.576], [5.284, 6.148, 16.528], [5.342, 10.361, 17.435], [6.374, 3.415, 13.855], [0.071, 3.287, 15.845], [8.318, 3.52, 15.3], [7.383, 7.172, 16.196], [9.028, 8.342, 15.658], [8.869, 0.48, 15.616], [4.724, 8.528, 13.058], [3.582, 6.937, 18.464], [2.563, 7.53, 15.501], [1.797, 1.422, 16.545]]}, "structure_after_r2SCAN": {"cell_angstrom": [10.5, 10.5, 29.0], "elements": "O O O O O O Si O O O O O Si Si O O Si O O Si O O Si Si O O O Si O Si Si O O O O O Si O O O Si O O Si Si Si O Si Si Si Si Si O O Si Si O O O O O Si O O Si O O O O O O O Hf O Hf Hf O Hf Hf Hf O Hf O O O O O O O Hf Hf O Hf Hf O O O O Hf O O O Hf O O O O Hf O O O O O Hf O O O Hf Hf Hf O Hf O O O Hf Hf O O O O O O O O O O Hf Hf O O O Hf O O Zr O Zr O O Zr O Zr Pb O Zr O Pb O Zr O O O O O O", "tags": "1101110100001111010000111111010101100110101000101111100111111001100000012111212122221221212121112122112121121112211121111222212211221222212111221111111111111111111111", "positions_angstrom": [[9.356, 5.322, 10.415], [2.28, 9.851, 12.728], [5.738, 10.232, 6.126], [10.869, 0.401, 18.246], [1.103, 5.562, 11.655], [3.631, 0.681, 10.863], [6.43, 6.566, 7.355], [10.167, 7.732, 11.451], [1.25, 0.537, 7.239], [0.655, 1.933, 5.119], [3.642, 8.702, 6.565], [6.142, 5.999, 8.876], [8.004, 4.142, 14.142], [5.26, 7.084, 9.792], [10.054, 1.314, 8.891], [6.802, 8.526, 16.438], [0.728, 7.141, 7.756], [5.002, 2.451, 9.501], [9.621, 7.134, 5.209], [8.644, 1.46, 8.094], [10.139, 5.967, 7.513], [3.02, 0.403, 5.446], [1.723, 5.884, 13.112], [10.195, 1.461, 11.941], [7.974, 8.891, 11.982], [6.651, 1.008, 10.832], [9.999, -0.036, 11.302], [9.41, -0.069, 18.788], [0.461, 9.756, 5.014], [4.451, 6.981, 12.586], [0.999, 1.764, 8.276], [4.783, 6.306, 11.16], [2.16, 6.698, 7.103], [0.843, 7.004, 9.373], [7.157, 3.67, 10.903], [4.944, 6.432, 6.64], [1.363, 0.512, 5.623], [7.604, 2.469, 8.78], [9.657, 2.698, 11.013], [7.773, 0.113, 7.868], [3.797, 1.334, 9.338], [8.379, 9.39, 5.697], [9.392, 1.514, 13.332], [7.14, 9.61, 6.754], [4.124, 10.233, 6.504], [3.674, 7.267, 7.275], [0.668, 6.385, 14.225], [10.28, 2.947, 6.104], [10.584, 6.392, 10.677], [9.55, 9.087, 12.039], [2.687, 0.818, 12.249], [6.586, 2.383, 10.017], [0.724, 5.912, 18.475], [0.056, 8.493, 7.16], [9.87, 8.713, 5.707], [10.113, 9.433, 15.134], [3.633, 1.468, 13.445], [1.332, 1.699, 12.058], [2.804, 7.142, 12.793], [7.982, 0.547, 18.288], [8.89, 4.381, 12.805], [9.252, 5.818, 6.157], [8.962, 2.128, 6.642], [5.857, 8.472, 10.291], [8.758, 4.029, 11.236], [9.746, 4.379, 5.513], [3.961, 7.389, 8.87], [6.796, 8.162, 7.418], [7.65, 5.815, 6.562], [4.055, 0.388, 7.997], [0.745, 3.134, 7.419], [2.316, 2.002, 9.166], [5.919, 6.114, 22.262], [9.367, 6.362, 20.124], [3.007, 8.864, 14.27], [7.814, 1.307, 14.648], [5.918, 2.23, 23.736], [7.629, 7.657, 19.72], [4.168, 3.526, 23.366], [3.983, 5.441, 15.397], [2.419, 2.23, 23.738], [7.67, 8.777, 23.363], [0.669, -0.253, 21.977], [7.668, 2.276, 21.781], [9.455, 3.408, 20.004], [5.921, 7.482, 23.733], [5.918, 9.922, 23.788], [4.0, 9.923, 15.618], [4.166, 2.275, 21.781], [4.008, 2.087, 19.557], [4.169, 8.776, 23.363], [6.096, 8.886, 19.328], [7.666, 3.526, 23.365], [9.401, 4.869, 18.516], [4.011, 8.987, 17.889], [4.381, 3.48, 15.296], [4.169, -0.252, 21.974], [1.202, 8.231, 17.659], [9.416, 6.112, 22.263], [0.672, 7.526, 21.777], [9.355, 8.868, 19.247], [9.443, 0.896, 20.164], [0.669, 8.774, 23.364], [2.254, 5.021, 16.594], [4.17, 4.998, 21.976], [9.584, 5.595, 16.575], [5.913, 1.46, 20.107], [2.418, 6.112, 22.261], [2.647, 4.738, 13.762], [2.462, 6.386, 20.167], [10.665, 3.284, 17.86], [9.419, 7.481, 23.734], [9.418, 9.923, 23.792], [7.74, 2.187, 19.634], [7.728, 6.397, 18.138], [7.402, 3.807, 18.535], [0.669, 2.274, 21.783], [0.651, 2.236, 19.554], [0.794, 7.651, 19.591], [2.621, 5.036, 18.581], [2.358, 1.035, 20.104], [5.92, 0.863, 22.263], [4.17, 7.525, 21.779], [2.418, 4.672, 23.788], [5.918, 4.672, 23.79], [5.895, 5.231, 18.307], [2.418, 0.862, 22.265], [9.42, 2.231, 23.738], [4.166, 1.016, 17.885], [6.019, 6.328, 20.119], [9.415, 4.672, 23.792], [7.667, 4.998, 21.976], [4.482, 3.835, 18.613], [7.672, 7.527, 21.778], [2.418, 7.48, 23.732], [7.671, -0.25, 21.975], [2.419, 9.921, 23.791], [4.1, 7.928, 19.602], [0.668, 3.526, 23.367], [1.254, 9.437, 15.45], [2.352, 8.892, 19.813], [7.65, 5.668, 14.524], [9.42, 0.863, 22.266], [0.666, 4.998, 21.978], [2.263, 3.438, 19.682], [2.307, 10.06, 17.399], [6.636, 0.235, 13.56], [6.291, 9.795, 11.824], [4.989, 5.953, 13.706], [6.15, 1.058, 16.108], [0.844, 6.735, 16.215], [10.02, 9.185, 13.572], [4.136, 1.559, 15.57], [4.792, 3.566, 12.732], [5.814, 5.703, 16.416], [5.784, 9.919, 17.306], [6.787, 3.092, 13.81], [0.573, 3.021, 15.565], [8.689, 3.232, 15.32], [7.864, 6.824, 16.05], [9.586, 8.048, 15.856], [9.252, 0.176, 15.674], [4.838, 8.512, 12.986], [4.128, 6.379, 18.294], [2.902, 7.223, 15.464], [2.236, 1.353, 16.335]]}, "run_times": ["melt and quench of 2 cells with the learned potential PET-MAD, 64 runs (166 atoms): 2,293 to 5,320 s each on 4 vCPUs (AMD EPYC, Intel Xeon).", "r²SCAN relaxation, 128 runs (166 atoms): 128 to 1,080 s each on 16 vCPUs (AMD EPYC, Intel Xeon).", "HSE06 single point, 4 runs (166 atoms): 468 to 737 s each on 16 vCPUs (AMD EPYC, Intel Xeon)."]}